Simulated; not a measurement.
{"formula": "TlSrBr3", "space_group": "P2_1/m", "property": "band gap", "method": {"name": "HSE06, without phonons or spin–orbit coupling, but for the values that name the coupling", "program": "dft", "known_error": "In our tests on ten halides of Tl or Pb, HSE06 without spin–orbit coupling missed the measured gap by 0.3 eV on average, either way."}, "notes": ["HSE06's band edges were sought on its k-mesh, at points where the ground state's bands lie at or near their edges, and where its own levels pointed to a narrower gap. So a place that symmetry doesn't fix is usually taken from those bands, and is only rough.", "The change that spin–orbit coupling makes to the gap is from HSE06 made self-consistent with it.", "In our tests on five halides of Tl or Pb, HSE06's gap with the coupling was 0.4 to 1.0 eV narrower than the measured one.", "Coordinates of k are in the reciprocal axes of the conventional cell."], "caution": "The crystal's structure or ground state is in some doubt; see the notes after the results.", "values": {"band_gap_eV": 4.4, "gap_type": "indirect", "valence_top_at": "near k = (0, 0.28, 0.4)", "conduction_bottom_at": "zone-boundary point k = (0, 0, 0.5)", "least_direct_gap_eV": 4.54, "least_direct_gap_at": "zone-boundary point k = (0, 0, 0.5)", "band_gap_with_spin_orbit_eV": 4.21, "least_direct_gap_with_spin_orbit_eV": 4.33}, "structure": {"cell": {"a": 9.145, "b": 4.493, "c": 8.845, "beta": 93.61}, "sites": [["Tl", "2e", 0.2106, 0.25, 0.3822], ["Sr", "2e", 0.3326, 0.25, 0.8424], ["Br", "2e", 0.0324, 0.25, 0.6975], ["Br", "2e", 0.6069, 0.25, 0.3716], ["Br", "2e", 0.6697, 0.25, 0.9189]], "relaxed_in": "r²SCAN+rVV10", "starting_structure": "a calculated one from the Alexandria database"}, "ground_state": {"method": "r²SCAN+rVV10", "program": "dft", "energy_above_hull_meV_per_atom": 64, "band_gap_eV": 3.9, "band_gap_with_spin_orbit_eV": 3.7, "magnetic_order": "none"}, "notes_on_the_results": {"notes": ["The remaining notes are on the crystal's structure and ground state.", "Another structure of this formula, one built by analogy with a form of TlCaBr₃, in space group Cmcm, lies 33 meV per atom below the crystal."]}, "run_times": {"this_property": ["HSE06 single point with band energies, 2 runs (10 atoms): 6 s (12 k-points, bands at 2 k-points) and 16 s (18 k-points, bands at 8 k-points) on 16 vCPUs.", "HSE06+SOC single point with band energies (10 atoms, 12 k-points, bands at 2 k-points): 71 s on 16 vCPUs (Intel Xeon).", "Together these used 25 vCPU-minutes."]}}